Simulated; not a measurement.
{"formula": "Gd2Ni2O5", "space_group": "P4/mmm", "property": "relaxed structure and formation energy", "method": {"name": "r²SCAN+U (U = 2.4 eV on Ni)", "program": "dft", "known_error": "On oxides and halides with a U in our tests, it missed measured formation enthalpies by 0.03 eV per atom and volumes by 1% on average. Its competing phases and elements may have used any of our builds. Put on one zero, their energies agreed within 0.13 meV per atom in nine of ten, but about one magnetic run in fifty ended in another state."}, "notes": ["A learned potential took the relaxation's first steps, and DFT finished it. No distortion of lower symmetry was looked for, except any that an order of spins or orbitals brings, so the crystal may be unstable against one.", "The hull is built from a list of measured and predicted phases of these elements, in the same method. Most of those were relaxed by a learned potential and then loosely by DFT, which in a few left the potential's cell as it was.", "The energies of the metals with a U, and of O₂, F₂ and Cl₂, each have a shift that is fitted to measured formation enthalpies.", "A label such as Gd1 counts that element's sites, in the structure's order.", "The formation energy is relative to ferromagnetic hcp Gd, Ni's fitted energy and O₂'s fitted energy.", "Our list of phases has no other structure of this formula, so none was compared.", "Its gap is called direct or indirect in the zone of the magnetic cell, which is twice as large as the crystal's primitive cell and folds its bands.", "In our tests on oxides, the gap in r²SCAN with a U missed measured ones by 0.5 eV on average, and was about as often too wide as too narrow.", "r²SCAN+U can choose the wrong magnetic order, or give one to a crystal that really has none."], "values": {"formation_energy_eV_per_atom": -2.389, "energy_above_hull_meV_per_atom": 276, "band_gap_eV": 1.1, "gap_is_direct": false, "least_direct_gap_eV": 1.71, "density_g_per_cm3": 8.18, "volume_Å3_per_atom": 11.54, "magnetic_order": "antiferromagnetic", "kind_of_order_is_decided_in_this_method": true, "net_moment_μB_per_formula_unit": 0.0, "dimensions_of_bonding": 3, "is_polar": false, "nearest_neighbours_Å": {"Ni–O": 1.9, "Gd–O": 2.44}, "neighbours": {"Gd1": "12 O (4 at 2.74 and 8 at 2.77 Å) [GdO₁₂ cuboctahedron]", "Gd2": "8 O at 2.44 Å [GdO₈ cube]", "Ni": "5 O (1 at 1.90 and 4 at 1.94 Å) [NiO₅ square pyramid]", "O1": "2 Ni at 1.90 Å (180° apart) and 4 Gd at 2.74 Å", "O2": "2 Ni at 1.94 Å (176° apart) and 4 Gd (2 at 2.44 and 2 at 2.77 Å)"}, "shortest_distances_of_other_pairs_Å": {"Ni–Ni": 3.1, "Gd–Ni": 3.15, "Gd–Gd": 3.45}, "lowest_mixture_of_other_formulas": [{"formula": "Gd2O3", "space_group": "Ia-3", "share_of_atoms": 0.556, "formation_energy_eV_per_atom": -3.81, "structure_is_from": "the Materials Project"}, {"formula": "NiO", "space_group": "Fm-3m", "share_of_atoms": 0.444, "formation_energy_eV_per_atom": -1.234, "structure_is_from": "the Materials Project"}], "energy_above_that_mixture_meV_per_atom": 276}, "structure": {"cell": {"a": 3.879, "c": 6.903}, "sites": [["Gd", "1a", 0, 0, 0], ["Gd", "1b", 0, 0, 0.5], ["Ni", "2h", 0.5, 0.5, 0.2757], ["O", "1c", 0.5, 0.5, 0], ["O", "4i", 0, 0.5, 0.2858]], "relaxed_in": "r²SCAN+U (U = 2.4 eV on Ni)", "before_relaxation": {"source": "a calculated one from the Open Quantum Materials Database", "space_group": "P4/mmm", "cell": {"a": 3.845, "c": 6.998}, "sites": [["Gd", "1a", 0, 0, 0], ["Gd", "1b", 0, 0, 0.5], ["Ni", "2h", 0.5, 0.5, 0.271], ["O", "1c", 0.5, 0.5, 0], ["O", "4i", 0, 0.5, 0.2903]]}}, "notes_on_the_results": {"notes": ["Through its 12 O, Gd1 shares faces with 6 Gd and 8 Ni, and corners with 12 Gd. Through its 8 O, Gd2 shares faces with 2 Gd, edges with 4 Gd and 8 Ni, and corners with 8 Gd. Through its 5 O, Ni shares faces with 4 Gd, edges with 4 Gd, and corners with 5 Ni (Ni–O–Ni 176 to 180°).", "Occupations of the d shells' natural orbitals, out of 1 for each spin, with U = 2.4 eV on Ni: Ni, majority 0.99 × 3, 0.98, 0.95 and minority 0.99 × 3, 0.22, 0.20."]}, "run_times": {"relaxation_and_ground_state": ["The learned potential PET-OMat, first guess at the structure, which DFT may not use (9 atoms): 7 s on 4 vCPUs (Intel Xeon).", "r²SCAN+U single point, 24 runs (spin-polarised): from 9 s (9 atoms, 100 k-points) to 1.9 min (18 atoms, 192 k-points) on 4 vCPUs, summing to 8.6 min.", "r²SCAN+U single point, 6 runs (18 atoms, spin-polarised): from 9 s to 29 s (both of those: 96 k-points, light settings) on 16 vCPUs, summing to 95 s.", "r²SCAN+U search for the lowest filling of the orbitals (9 atoms, 32 k-points, spin-polarised, light settings): 29 s on 4 vCPUs (AMD EPYC).", "r²SCAN+U relaxation, 6 runs (spin-polarised): from 14 s (9 atoms, 810 k-points, 4 steps) to 19 s (18 atoms, 90 k-points, 6 steps) on 16 vCPUs (AMD EPYC), summing to 1.7 min.", "r²SCAN+U single point with band energies, 2 runs (18 atoms, 192 k-points, spin-polarised): 20 s (bands at 19 k-points) and 23 s (bands at 40 k-points) on 16 vCPUs (AMD EPYC).", "Together these used 1.7 vCPU-hours."]}}